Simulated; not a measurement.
{"formula": "PdU2S4", "space_group": "Fdd2", "property": "a calculation that gave no result", "of": {"calculation": "a slab", "settings": {"faces": 3, "most_electrons": 3000, "hybrid_electrons": 1200, "states": true, "thickness": 12, "hybrid": true}, "face": "(1 2 1)", "cut": "1 of 2"}, "method": {"name": "a slab, for the crystal as relaxed in r²SCAN", "program": "dft"}, "notes": ["The remaining notes are on the crystal's structure and ground state.", "A partly filled 5f shell has several states in r²SCAN, and a calculation can end in one that is up to 0.1 eV per atom above the lowest, with another gap and another ranking of the magnetic orders.", "The ground state's moments on uranium are the spins alone, without the orbital moments that spin–orbit coupling brings. The real moments on uranium, and their order, may be quite different, or they may vanish.", "r²SCAN puts the filled 5f levels of uranium too high and the empty ones too low, so the real gap may be much wider than r²SCAN's.", "With spin–orbit coupling a gap in r²SCAN is usually too narrow, so it needn't be nearer the real one than the gap without.", "r²SCAN can choose the wrong magnetic order, or give one to a crystal that really has none."], "structure": {"cell": {"a": 10.788, "b": 13.202, "c": 8.473}, "sites": [["Pd", "8a", 0, 0, 0], ["U", "16b", 0.0452, 0.2255, 0.8902], ["S", "16b", 0.0295, 0.1258, 0.6029], ["S", "16b", 0.0828, 0.1388, 0.1846]], "relaxed_in": "r²SCAN", "starting_structure": "a measured one from the Crystallography Open Database"}, "ground_state": {"method": "r²SCAN", "program": "dft", "energy_above_hull_meV_per_atom": 0, "magnetic_order": "ferromagnetic"}, "notes_on_the_results": {"notes": ["The slab of (1 2 1) gave no values. A run needed more time or memory than it was given."]}, "run_times": {"this_calculation": ["The learned potential PET-OMat, first guess at the structure, which DFT may not use (14 atoms): 10 s on 4 vCPUs (AMD EPYC).", "The learned potential PET-OMat, screening and relaxations of candidate slabs, 4 runs (at most 96 atoms): from 46 s (1 face) to 3.9 min (13 faces) on 16 vCPUs (Intel Xeon), summing to 7.1 min.", "r²SCAN single point, 19 runs (spin-polarised): from 2.2 min (14 atoms, 120 k-points) to 60 min (84 atoms, 12 k-points, cell with vacuum) on 16 vCPUs (Intel Xeon), summing to 5.4 h.", "r²SCAN single point, 6 runs (spin-polarised): from 26 min (28 atoms, 385 k-points) to 84 min (112 atoms, 24 k-points, cell with vacuum) on 32 vCPUs (Intel Xeon), summing to 5.2 h.", "r²SCAN relaxation in a fixed cell, 7 runs (spin-polarised, cell with vacuum): from 6.3 min (56 atoms, 6 k-points, 9 steps) to 27 min (70 atoms, 8 k-points, 8 steps) on 16 vCPUs, summing to 2.1 h.", "r²SCAN relaxation in a fixed cell, 2 runs (spin-polarised, cell with vacuum): 25 min (84 atoms, 15 k-points, 6 steps) and 58 min (112 atoms, 12 k-points, 13 steps) on 32 vCPUs (Intel Xeon).", "r²SCAN single point with band energies (70 atoms, 42 k-points, bands at 14 k-points, spin-polarised, cell with vacuum): 33 min on 16 vCPUs (Intel Xeon).", "r²SCAN single point with band energies, 2 runs (14 atoms, bands at 1 k-point, spin-polarised): 51 s (3×3×3 k-mesh) and 82 s (75 k-points) on 4 vCPUs (Intel Xeon).", "HSE06 single point with band energies (14 atoms, 3×3×3 k-mesh, bands at 1 k-point, spin-polarised): 20 min on 16 vCPUs (AMD EPYC).", "PBEsol+U single point, 2 runs (14 atoms, 16 k-points, spin-polarised): 28 s to 3.7 min each on 4 vCPUs (AMD EPYC).", "PBEsol+U search for the lowest filling of the orbitals (14 atoms, 16 k-points, spin-polarised, light settings): 5.8 min on 4 vCPUs (AMD EPYC).", "HSE06 single point with band energies, with its SCF unconverged, 2 runs (14 atoms, 3×3×3 k-mesh, bands at 1 k-point, spin-polarised): 2.0 to 3.9 min each on 16 vCPUs (Intel Xeon).", "HSE06 single point, with its SCF unconverged, 2 runs (42 atoms, 6 k-points, spin-polarised, cell with vacuum): 14 to 17 min each on 16 vCPUs (Intel Xeon).", "HSE06 single point, with its SCF unconverged, 4 runs (6 k-points, spin-polarised, cell with vacuum): from 21 min (56 atoms) to 2.1 h (70 atoms) on 32 vCPUs (Intel Xeon), summing to 4.4 h.", "r²SCAN single point, with its SCF unconverged, 2 runs (112 atoms, 10 k-points, spin-polarised, cell with vacuum): 76 min to 2.8 h each on 32 vCPUs (Intel Xeon).", "r²SCAN single point, out of memory (112 atoms, 10 k-points, spin-polarised, cell with vacuum): 2 s on 32 vCPUs (Intel Xeon).", "Together these used 626 vCPU-hours."]}}